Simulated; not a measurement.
{"formula": "C17H14N2O", "space_group": "P-1", "property": "refractive index and optical absorption", "method": {"name": "r²SCAN+rVV10 by independent particles, moved to HSE06's gap, without excitons, local fields, phonons or spin–orbit coupling", "program": "dft", "known_error": "In our tests on three crystals of molecules or rare-gas atoms the refractive index was 6 to 9% too high, partly because their relaxed cells are denser than the measured ones."}, "notes": ["Local fields, which are strong in a molecule or a molecular ion, would lower the index most along its bonds, and can halve the birefringence, though they hardly changed a carbonate's.", "The onsets rest on HSE06's gap, which is too narrow in such crystals, and leave out excitons, which lower a real edge and so take back much of that error, or reverse it. In our two tests, that gap lay 0.3 and 0.4 eV above the measured edge of absorption.", "Coordinates of k are in the reciprocal axes of the conventional cell.", "The remaining notes are on the crystal's structure and ground state.", "In a crystal of molecules, the gap in r²SCAN+rVV10 was typically 35 to 45% narrower than by G₀W₀ in our tests."], "values": {"refractive_index_at_long_wavelengths": 1.82, "electronic_permittivity": 3.32, "refractive_index_at_589_nm": 1.89, "refractive_index_at_589_nm_by_polarisation": {"at 47° from c": 1.6, "at 35° from b": 1.93, "at 36° from a": 2.1}, "birefringence_at_long_wavelengths": 0.434, "birefringence_at_589_nm": 0.503, "abbe_number": 17, "onset_of_direct_absorption_at_1_per_μm_eV": 4.13, "onset_above_band_gap_eV": 0.03, "onset_of_direct_absorption_at_10_per_μm_eV": 4.19, "direct_absorption_at_589_nm_per_μm": 0, "efficiency_of_an_ideal_solar_cell_0.5_μm_thick_by_direct_absorption_percent": 0.0}, "structure": {"cell": {"a": 7.586, "b": 9.4, "c": 9.575, "alpha": 94.69, "beta": 96.58, "gamma": 106.46}, "sites": [["C", "2i", 0.0107, 0.4332, 0.2062], ["C", "2i", 0.0397, 0.5392, 0.323], ["C", "2i", 0.071, 0.3061, 0.0141], ["C", "2i", 0.1022, 0.7717, 0.9548], ["C", "2i", 0.1448, 0.4377, 0.1148], ["C", "2i", 0.1419, 0.2025, 0.4749], ["C", "2i", 0.1574, 0.2592, 0.9053], ["C", "2i", 0.2072, 0.6524, 0.347], ["C", "2i", 0.2354, 0.9092, 0.0334], ["C", "2i", 0.2954, 0.7423, 0.7677], ["C", "2i", 0.3103, 0.5543, 0.1388], ["C", "2i", 0.3424, 0.8848, 0.7243], ["C", "2i", 0.3407, 0.66, 0.2557], ["C", "2i", 0.3999, 0.6464, 0.7384], ["C", "2i", 0.3988, 0.1648, 0.3741], ["C", "2i", 0.4483, 0.3086, 0.3338], ["C", "2i", 0.4955, 0.9309, 0.6556], ["H", "2i", 0.0639, 0.4672, 0.6069], ["H", "2i", 0.0341, 0.1384, 0.53], ["H", "2i", 0.0798, 0.2344, 0.3781], ["H", "2i", 0.1939, 0.9298, 0.1365], ["H", "2i", 0.2255, 0.3024, 0.5449], ["H", "2i", 0.2351, 0.736, 0.4382], ["H", "2i", 0.2429, 1.0075, 0.978], ["H", "2i", 0.2605, 0.96, 0.7436], ["H", "2i", 0.375, 0.8969, 0.0501], ["H", "2i", 0.3633, 0.5355, 0.7718], ["H", "2i", 0.37, 0.3857, 0.3558], ["H", "2i", 0.4152, 0.5615, 0.0694], ["H", "2i", 0.4715, 0.748, 0.2763], ["H", "2i", 0.4649, 0.9585, 0.3772], ["O", "2i", 0.2523, 0.1077, 0.4422], ["N", "2i", 0.1382, 0.6946, 0.8389], ["N", "2i", 0.2322, 0.2189, 0.8176]], "relaxed_in": "r²SCAN+rVV10", "starting_structure": "a measured one from the Crystallography Open Database"}, "ground_state": {"method": "r²SCAN+rVV10", "program": "dft", "energy_above_hull_meV_per_atom": 205, "magnetic_order": "none"}, "notes_on_the_results": {"notes": ["Every transition is moved up by 0.72 eV, which makes the least direct gap 4.13 eV, as in HSE06. The band gap in HSE06 is 4.10 eV, and without phonons nothing is absorbed between the two.", "The transition across r²SCAN+rVV10's least direct gap, at the zone-boundary point k = (0, 0.5, 0), is forbidden or nearly so: its Kane energy 2|p|²/m is under 0.01 eV. The first transition at that point whose mean Kane energy is 1 eV or more lies 0.12 eV higher. But absorption is strong just above that gap, so the transition across the least direct gap doesn't describe the edge.", "Some polarisation reaches 1 per μm at 4.13 eV, and at 4.36 eV all of them do, a spread of 0.23 eV. The first polarisation lies at 37° from c and the last at 48° from b, 85° apart.", "Up to 11 eV, the mean ε₂, smoothed by 0.1 eV, has peaks of 4.6 at 4.4 eV, 4.1 at 5.3 eV and 1.9 at 8.7 eV."]}, "run_times": {"this_property": ["HSE06 single point with band energies (68 atoms, 12 k-points, bands at 7 k-points): 31 s on 32 vCPUs (Intel Xeon).", "r²SCAN+rVV10 single point with independent-particle optics (68 atoms, 36 k-points, 258 bands, k·p interpolation between the k-points): 76 s on 16 vCPUs (Intel Xeon).", "r²SCAN+rVV10 single point with independent-particle optics (68 atoms, 36 k-points, 1 k-point for the optics, 94 empty bands): 47 s on 16 vCPUs (Intel Xeon).", "Together these used 49 vCPU-minutes."]}}